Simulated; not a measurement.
{"formula": "CuAlTe2", "space_group": "I-42d", "property": "relaxed structure and ground state", "method": {"name": "BLYP", "program": "dft", "in_general": "The crystal is relaxed with density functional theory in a plane-wave PAW code, using BLYP, a GGA functional, with spin. DFT starts from a learned potential's guess (PET-MAD or PET-OMat) where that lies near the starting structure, and from the starting structure too where the guess goes far. A few collinear magnetic orders are tried wherever a moment survives, and the relaxation keeps the starting symmetry unless such an order lowers it. All this is at 0 K, for perfectly ordered crystals, without zero-point energy, spin–orbit coupling, a Hubbard U or long-range dispersion forces.", "caveats": ["Spin–orbit coupling, which is left out, may narrow this gap. In our tests on 257 tellurides, pooled over methods from PBE and r²SCAN to hybrids and G₀W₀, it took 0.2 eV off the gap in the median, and up to 0.6."]}, "values": {"volume_Å3_per_atom": 29.82, "density_g_per_cm3": 4.81, "formation_energy_eV_per_atom": -0.486, "band_gap_eV": 0.73, "least_direct_gap_eV": 0.73, "magnetic_order": "none"}, "structure": {"cell": {"a": 6.22, "c": 12.329}, "sites": [["Cu", "4a", 0, 0, 0], ["Al", "4b", 0, 0, 0.5], ["Te", "8d", 0.2457, 0.25, 0.125]], "relaxed_in": "BLYP", "starting_structure": "a calculated one from the Materials Project", "before_relaxation": {"space_group": "I-42d", "cell": {"a": 6.035, "c": 12.012}, "sites": [["Cu", "4a", 0, 0, 0], ["Al", "4b", 0, 0, 0.5], ["Te", "8d", 0.2416, 0.25, 0.125]]}}, "measured": ["Measured at an unlisted temperature: a = 5.976 Å and c = 11.804 Å (Hahn et al., Zeitschrift für anorganische und allgemeine Chemie 271, 153, 1953; COD 1542203). The relaxed volume is 13.2% larger. Only the cell is compared, since that entry's coordinates are uncertain."], "notes_on_the_results": {"notes": ["Relaxed CuAlTe₂: space group I-42d, 8 atoms in the primitive cell, 29.82 Å³ per atom, 4.81 g/cm³", "Neighbours: Cu has 4 Te at 2.67 Å [CuTe₄ tetrahedron]. Al has 4 Te at 2.70 Å [AlTe₄ tetrahedron]. Te has 2 Cu at 2.67 Å and 2 Al at 2.70 Å.", "Formation energy: −0.486 eV per atom, from fcc Cu (space group Fm-3m), fcc Al (space group Fm-3m) and trigonal Te (space group P3_121).", "Magnetism: no moments survive from a start with parallel spins.", "Band gap (BLYP): 0.73 eV, direct, at Γ. Spin–orbit coupling, which is left out, may narrow this gap. In our tests on 257 tellurides, pooled over methods from PBE and r²SCAN to hybrids and G₀W₀, it took 0.2 eV off the gap in the median, and up to 0.6."]}, "run_times": {"this_calculation": ["BLYP single point, 3 runs (8 atoms): from 8 s (144 k-points) to 9 s (6×6×6 k-mesh) on 4 vCPUs (AMD EPYC), summing to 26 s.", "BLYP relaxation, 2 runs (8 atoms, 75 k-points): 8 s (2 steps) and 9 s (5 steps) on 4 vCPUs (AMD EPYC).", "BLYP single point with band energies, 2 runs (8 atoms, 5×5×5 k-mesh): 6 s (bands at 3 k-points) and 26 s (bands at 61 k-points) on 4 vCPUs (AMD EPYC).", "Together these used 5.0 vCPU-minutes."]}}